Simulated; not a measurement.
{"formula": "C10H18N2O6Zn2", "space_group": "P2_1/c", "property": "refractive index and optical absorption", "method": {"name": "r²SCAN+rVV10 by independent particles, moved to HSE06's gap, without excitons, local fields, phonons or spin–orbit coupling", "program": "dft", "known_error": "In our tests on 54 crystals with direct gaps over 1.2 eV, it missed the refractive index measured below the gap by 3% on average, while Abbe numbers were about a quarter too high, and absorption near the edge was often only half the measured."}, "notes": ["Local fields would lower the index and the absorption most for light polarised perpendicular to its layers. In our tests on four layered semiconductors, that index less the one within the layers was 0.2 to 0.6 too high, so a large birefringence may be half the real one, and a small one many times too small or of the wrong sign.", "The onsets share the error of HSE06's gap. In our tests on 19 crystals other than halides to which it gave over 6 eV, HSE06 missed the measured gap, mostly an edge of absorption, by 0.65 eV on average, and was usually too narrow.", "The remaining notes are on the crystal's structure and ground state.", "The gap in r²SCAN+rVV10 is typically 20 to 30% too narrow, by our tests."], "values": {"refractive_index_at_long_wavelengths": 1.65, "electronic_permittivity": 2.73, "refractive_index_at_589_nm": 1.67, "refractive_index_at_589_nm_by_polarisation": {"nearly perpendicular to the ab plane": 1.62, "along b": 1.66, "at 5° from a": 1.72}, "birefringence_at_long_wavelengths": 0.094, "birefringence_at_589_nm": 0.098, "abbe_number": 62, "onset_of_direct_absorption_at_1_per_μm_eV": 6.46, "onset_above_band_gap_eV": 0.06, "onset_of_direct_absorption_at_10_per_μm_eV": 6.72, "direct_absorption_at_589_nm_per_μm": 0, "efficiency_of_an_ideal_solar_cell_0.5_μm_thick_by_direct_absorption_percent": 0.0}, "structure": {"cell": {"a": 7.598, "b": 12.971, "c": 6.431, "beta": 108.49}, "sites": [["N", "4e", 0.1577, 0.0624, 0.1281], ["H", "4e", 0.0403, 0.042, 0.3776], ["H", "4e", 0.1079, 0.5749, 0.7776], ["H", "4e", 0.1891, 0.7484, 0.7326], ["H", "4e", 0.2195, 0.5652, 0.4612], ["H", "4e", 0.2322, 0.0569, 0.8393], ["H", "4e", 0.3403, 0.0923, 0.4408], ["H", "4e", 0.4006, 0.5153, 0.8065], ["H", "4e", 0.3742, 0.6139, 0.1739], ["H", "4e", 0.4887, 0.1114, 0.0507], ["Zn", "4e", 0.0645, 0.2136, 0.1007], ["C", "4e", 0.0431, 0.001, 0.2307], ["C", "4e", 0.1534, 0.0108, 0.9212], ["C", "4e", 0.3502, 0.0644, 0.2845], ["C", "4e", 0.4619, 0.2469, 0.2198], ["C", "4e", 0.4866, 0.1308, 0.2156], ["O", "4e", 0.0579, 0.7299, 0.1819], ["O", "4e", 0.3043, 0.2157, 0.7139], ["O", "4e", 0.4033, 0.6969, 0.7728]], "relaxed_in": "r²SCAN+rVV10", "starting_structure": "a measured one from the Crystallography Open Database"}, "ground_state": {"method": "r²SCAN+rVV10", "program": "dft", "energy_above_hull_meV_per_atom": 108, "magnetic_order": "none"}, "notes_on_the_results": {"notes": ["Every transition is moved up by 1.33 eV, which makes the least direct gap 6.40 eV, as in HSE06. That is also its band gap.", "The transition across r²SCAN+rVV10's least direct gap, at Γ, is forbidden or nearly so: its Kane energy 2|p|²/m is under 0.01 eV. The first transition at that point whose mean Kane energy is 1 eV or more lies 0.06 eV higher.", "Some polarisation reaches 1 per μm at 6.44 eV, and at 6.68 eV all of them do, a spread of 0.24 eV. The first polarisation lies along b and the last nearly perpendicular to the ab plane, 90° apart.", "Up to 13 eV, the mean ε₂, smoothed by 0.1 eV, has a peak of 2.2 at 8.1 eV."]}, "run_times": {"this_property": ["HSE06 single point with band energies (76 atoms, 12 k-points, bands at 6 k-points): 24 s on 32 vCPUs (AMD EPYC).", "r²SCAN+rVV10 single point with independent-particle optics (76 atoms, 40 k-points, 289 bands, k·p interpolation between the k-points): 70 s on 16 vCPUs (AMD EPYC).", "r²SCAN+rVV10 single point with independent-particle optics (76 atoms, 40 k-points, 1 k-point for the optics, 114 empty bands): 40 s on 16 vCPUs (AMD EPYC).", "Together these used 42 vCPU-minutes."]}}